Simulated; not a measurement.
{"formula": "Mn2Co3Ga", "space_group": "Cmmm", "property": "Bader charges", "method": {"name": "r²SCAN, with Bader's analysis of the density", "program": "our DFT code", "known_error": "In our tests on over 100 crystals, our DFT code's and VASP's mean charges of an element differed by 0.01 e in the median, and by about 0.3 e at most, in perchlorates, where our DFT code's match a calculation with all the electrons."}, "notes": ["Sites are numbered by element in the order of the structure's list, and are given only where an element's atoms differ by 0.05 e or more.", "A Bader charge is not an oxidation state: in a salt it's usually smaller, and in an alloy it also counts how the atoms share the space.", "Our own script averages the atoms' charges, and gives any maximum of the density on a bond between two like atoms of a non-metal or metalloid to those atoms.", "Electrons between the atoms, as in an electride, count as an atom's unless the density has a maximum there.", "The remaining notes are on the crystal's structure and ground state.", "r²SCAN puts the magnetic metals Cr, Fe and Co too low in energy beside many of their compounds, so one that has been made can seem unstable, most of all where that element is among its competing phases.", "r²SCAN can give a metal moments that are too large, or that the real one lacks, and can choose the wrong order.", "r²SCAN's large moments on Mn made several metals' volumes over 5% too large in our tests."], "caution": "The crystal's structure or ground state is in some doubt; see the notes after the results.", "structure": {"cell": {"a": 4.021, "b": 12.115, "c": 5.814}, "sites": [["Mn", "2a", 0, 0, 0], ["Mn", "2d", 0, 0, 0.5], ["Mn", "4i", 0, 0.3373, 0], ["Co", "4l", 0, 0.5, 0.2441], ["Co", "8n", 0, 0.1696, 0.2482], ["Ga", "4j", 0, 0.3404, 0.5]], "relaxed_in": "r²SCAN", "starting_structure": "a calculated one from the Alexandria database"}, "values": {"mean_charges_e": {"Mn": 0.49, "Co": -0.38, "Ga": 0.17}, "charges_of_unlike_sites_e": {"Co1": -0.44, "Co2": -0.36}, "mean_basin_volumes_Å3": {"Mn": 10.7, "Co": 12.4, "Ga": 12.1}}, "ground_state": {"method": "r²SCAN", "program": "our DFT code", "energy_above_hull_meV_per_atom": 45, "magnetic_order": "antiferromagnetic"}, "notes_on_the_results": {"notes": ["The remaining notes are on the crystal's structure and ground state.", "Another structure of this formula, one built by analogy with a form of Fe₂Co₃Ga, in space group P-3m1, lies 20 meV per atom below the crystal."]}, "run_times": {"this_property": ["Our DFT code, r²SCAN single point with Bader charges (24 atoms, 288 k-points, spin-polarised): 81 s on 16 vCPUs (AMD EPYC)."]}}